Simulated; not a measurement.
{"formula": "LaYRu2Zn", "space_group": "Imm2", "property": "orbital make-up of the electronic states", "method": {"name": "r²SCAN, with Löwdin's projections of the states", "program": "our DFT code", "known_error": "In our tests on 61 crystals, our DFT code and VASP agreed within 0.05 eV on a centre and 1 point on a share nine times in ten, but another choice of orbitals often changes a share by 10 to 60% of itself, and typically moves a centre by 0.1 eV, or by 0.3 for an early metal's d and 0.7 for a metal's p."}, "notes": ["Our DFT code projects the states on free atoms' orbitals, made orthogonal by Löwdin's method, and our own script averages over energy, so counts and shares are approximate.", "A shell's centre is the mean energy of the middle 80% of its filled states, over all its element's atoms, and its marks are the means around their 10% and 90% points. Its count includes its share of the bonds, so a formally empty shell has one too.", "In our tests against measurement (in arXiv:1505.05245 and arXiv:2007.11150), r²SCAN put the d states of Zn and Cd 1.6 to 3.2 eV too high.", "Energies are from the Fermi level, and states are counted down to −12 eV, or −17 for La 5d, Y 4d and Zn 3d. A shell may have gaps between its marks, so its centre is a mean and needn't be a level. Weight in a distant band can pull a mark far out, and the centre too.", "Densities of states are of both spins, and are converged to about 5%, except beside narrow peaks and in dips. Those at the Fermi level are averaged over about 0.1 eV, so beside a steep edge they take in its tail.", "The rest of the states lies in shells that aren't named, such as most elements' outer s, or in no orbital, as between the atoms. Most metals' empty p shells aren't projected on, so their neighbours' counts and shares take in part of that weight.", "The d shells of La and Y are wide enough to take in part of the neighbours' states, so their weight in the filled states and at the Fermi level can be too high.", "The f shell of La is empty in the free atom, so its count is mixed in from other states, and its weight in the filled states and at the Fermi level depends much on the projection."], "values": {"filled_shells": {"La 5d": {"electrons_per_atom": 2.4, "centre_eV": -2.24, "lower_mark_eV": -4.3, "upper_mark_eV": -0.7}, "La 4f": {"electrons_per_atom": 0.2, "centre_eV": -1.45, "lower_mark_eV": -2.9, "upper_mark_eV": -0.3}, "Y 4d": {"electrons_per_atom": 2.0, "centre_eV": -2.07, "lower_mark_eV": -4.7, "upper_mark_eV": -0.6}, "Ru 4d": {"electrons_per_atom": 7.5, "centre_eV": -1.85, "lower_mark_eV": -3.2, "upper_mark_eV": -0.5}, "Zn 3d": {"electrons_per_atom": 9.9, "centre_eV": -7.17, "lower_mark_eV": -7.2, "upper_mark_eV": -7.1}}, "states_at_the_fermi_level_per_eV_per_atom": 0.53, "mean_states_per_eV_per_atom_in_ranges_from_the_fermi_level": {"−1.5 to 0 eV": 1.06, "−0.3 to 0 eV": 0.74, "0 to 0.3 eV": 0.66, "0 to 1.5 eV": 0.76}, "shares_at_the_fermi_level_percent": {"Ru 4d": 55, "Y 4d": 11, "La 5d": 11, "La 4f": 2, "Zn 3d": 1, "the rest": 20}, "states_at_the_fermi_level_per_eV_per_atom_of_its_element": {"La 5d": 0.29, "La 4f": 0.056, "Y 4d": 0.3, "Ru 4d": 0.73, "Zn 3d": 0.018}}, "structure": {"cell": {"a": 4.326, "b": 5.707, "c": 8.359}, "sites": [["La", "2a", 0, 0, 0], ["Y", "2a", 0, 0, 0.4199], ["Ru", "4d", 0, 0.2704, 0.72], ["Zn", "2b", 0, 0.5, 0.2065]], "relaxed_in": "r²SCAN", "starting_structure": "a calculated one from the Open Quantum Materials Database"}, "ground_state": {"method": "r²SCAN", "program": "our DFT code", "energy_above_hull_meV_per_atom": 66, "magnetic_order": "none"}, "notes_on_the_results": {"notes": ["Within 1.5 eV of the Fermi level the density of states, per eV and atom and averaged over about 0.1 eV, is highest (1.98) at −1.35 eV. It stays above half of that from −2.83 to −1.12 eV, which reaches beyond those 1.5 eV. Within 1.5 eV of the Fermi level it is lowest (0.52) at +0.90 eV."]}, "run_times": {"this_property": ["Our DFT code, r²SCAN single point with density of states (5 atoms, 10×10×10 k-mesh, 19×19×19 k-mesh for the density of states): 51 s on 16 vCPUs (AMD EPYC)."]}}